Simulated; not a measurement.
{"formula": "BiZn2ScO6", "space_group": "R3", "property": "band gap", "method": {"name": "HSE06, without phonons or spin–orbit coupling, but for the values that name the coupling", "program": "dft", "known_error": "In our tests on 31 oxides and halides of Zn, Cd, Ga, In, Ge, Sn or Sb, HSE06's gap was nearly always narrower than the measured one, by 0.55 eV on average."}, "notes": ["The change that spin–orbit coupling makes to the gap is from HSE06 made self-consistent with it.", "Coordinates of k are in the reciprocal axes of the conventional cell."], "values": {"band_gap_eV": 2.92, "gap_type": "direct", "valence_top_at": "Γ", "conduction_bottom_at": "Γ", "least_direct_gap_eV": 2.92, "band_gap_with_spin_orbit_eV": 2.95, "least_direct_gap_with_spin_orbit_eV": 2.95}, "structure": {"cell": {"a": 5.319, "c": 14.277}, "sites": [["Bi", "3a", 0, 0, 0], ["Zn", "3a", 0, 0, 0.2152], ["Zn", "3a", 0, 0, 0.7145], ["Sc", "3a", 0, 0, 0.497], ["O", "9b", 0.0047, 0.3064, 0.5977], ["O", "9b", 0.0034, 0.6976, 0.0974]], "relaxed_in": "r²SCAN", "starting_structure": "a calculated one from the Alexandria database"}, "ground_state": {"method": "r²SCAN", "program": "dft", "energy_above_hull_meV_per_atom": 32, "band_gap_eV": 1.79, "band_gap_with_spin_orbit_eV": 1.8, "magnetic_order": "none"}, "notes_on_the_results": {"notes": ["The valence bands are as high at a point near k = (0.14, 0.14, 0), to within 0.01 eV."]}, "run_times": {"this_property": ["HSE06 single point with band energies, 3 runs (10 atoms): from 23 s (50 k-points, bands at 2 k-points) to 28 s (98 k-points, bands at 1 k-point) on 16 vCPUs (AMD EPYC), summing to 76 s.", "HSE06+SOC single point with band energies (10 atoms, 50 k-points, bands at 2 k-points): 1.7 min on 16 vCPUs (AMD EPYC).", "Together these used 48 vCPU-minutes."]}}